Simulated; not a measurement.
{"formula": "CaLa3Al8", "space_group": "R3m", "property": "electric field gradients and quadrupole couplings", "method": {"name": "r²SCAN", "program": "dft", "known_error": "In our tests on 74 crystals, 83 quadrupole couplings of various elements lay typically 10% from the measured ones, and within 25% four times in five, though small ones can be far off."}, "notes": ["The gradients are for atoms at rest. Vzz is the tensor's principal value of largest size. A coupling is the size of eQVzz/h, for the isotope's tabulated quadrupole moment Q (Stone, IAEA, INDC(NDS)-0833, 2021). A site's number counts its element's sites in the structure's order."], "caution": "Some of these results are doubtful; see the notes after them.", "values": {"sites": {"Ca": {"Vzz_1e21_V_per_m2": 0.13, "asymmetry": 0.0, "isotope": "43Ca", "quadrupole_coupling_size_MHz": 0.131, "highest_NQR_line_MHz": 0.028}, "La1": {"Vzz_1e21_V_per_m2": -0.6, "asymmetry": 0.0, "isotope": "139La", "quadrupole_coupling_size_MHz": 3.0, "highest_NQR_line_MHz": 0.643}, "La2": {"Vzz_1e21_V_per_m2": -1.68, "asymmetry": 0.0, "isotope": "139La", "quadrupole_coupling_size_MHz": 8.34, "highest_NQR_line_MHz": 1.79}, "La3": {"Vzz_1e21_V_per_m2": null}, "Al1": {"Vzz_1e21_V_per_m2": 1.02, "asymmetry": 0.0, "Vzz_axis": "along c", "isotope": "27Al", "quadrupole_coupling_size_MHz": 3.62, "highest_NQR_line_MHz": 1.09}, "Al2": {"Vzz_1e21_V_per_m2": 1.55, "asymmetry": 0.0, "Vzz_axis": "along c", "isotope": "27Al", "quadrupole_coupling_size_MHz": 5.49, "highest_NQR_line_MHz": 1.65}, "Al3": {"Vzz_1e21_V_per_m2": 1.18, "asymmetry": 0.29, "Vzz_axis": "at 33° to its shortest bond (to Al)", "isotope": "27Al", "quadrupole_coupling_size_MHz": 4.2, "highest_NQR_line_MHz": 1.24}, "Al4": {"Vzz_1e21_V_per_m2": 1.31, "asymmetry": 0.38, "Vzz_axis": "at 35° to its shortest bond (to Al)", "isotope": "27Al", "quadrupole_coupling_size_MHz": 4.65, "highest_NQR_line_MHz": 1.36}}}, "structure": {"cell": {"a": 5.721, "c": 28.073}, "sites": [["Ca", "3a", 0, 0, 0], ["La", "3a", 0, 0, 0.1241], ["La", "3a", 0, 0, 0.4994], ["La", "3a", 0, 0, 0.6253], ["Al", "3a", 0, 0, 0.3125], ["Al", "3a", 0, 0, 0.812], ["Al", "9b", 0.1666, 0.8334, 0.3953], ["Al", "9b", 0.1669, 0.8331, 0.896]], "relaxed_in": "r²SCAN", "starting_structure": "a calculated one from the Alexandria database"}, "ground_state": {"method": "r²SCAN", "program": "dft", "energy_above_hull_meV_per_atom": 4, "magnetic_order": "none"}, "notes_on_the_results": {"notes": ["In 10²¹ V/m², Vzz comes out as +0.28 (asymmetry 0.00) at La3. That isn't given as a value, since it changes much with the k-points.", "By Löwdin's projections, Al2's p orbital along the axis of Vzz holds 0.63 electrons, and the two across it 0.77 each on average; Al3's p orbital along the axis of Vzz holds 0.65 electrons, and the two across it 0.79 each on average; Al4's p orbital along the axis of Vzz holds 0.64 electrons, and the two across it 0.78 each on average. These counts move charge from anions to cations, so they compare only between sites with like neighbours, and to about 0.03 electron. In our tests an imbalance of under 0.2 electron followed the gradient poorly.", "At Ca, La1 and La2, a coarser mesh of k-points may change the gradient by up to a quarter, or by 0.04 × 10²¹ V/m² where it is small."]}, "run_times": {"this_property": ["r²SCAN single point with electric field gradients (12 atoms, 864 k-points): 13 s on 16 vCPUs (AMD EPYC).", "r²SCAN single point with electric field gradients (12 atoms, 392 k-points): 18 s on 4 vCPUs (AMD EPYC).", "r²SCAN single point (12 atoms, 392 k-points): 27 s on 4 vCPUs (AMD EPYC).", "Together these used 6.5 vCPU-minutes."]}}